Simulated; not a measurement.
{"formula": "CaFeOSe", "space_group": "Pnma", "property": "magnetic ground state among collinear orders", "method": {"name": "r²SCAN", "program": "dft", "known_error": "On insulators without a U in our tests, it told rightly whether a magnet has a net moment or is an antiferromagnet in 124 of 135, missed measured ordered moments by 0.4 μB on average, and gave an order to 9 of 22 that really have none. Its competing phases and elements may have used one too. Put on one zero, their energies agreed within 0.13 meV per atom in nine of ten, but about one magnetic run in fifty ended in another state."}, "notes": ["The moments are spins alone, and a site's is that within a sphere whose radius is about 0.4 of its atom's shortest bond.", "r²SCAN puts the magnetic metals Cr, Fe and Co too low in energy beside many of their compounds, so this crystal's energy above the hull may be too high."], "caution": "Some of these results are doubtful; see the notes after them.", "values": {"magnetic_order": "antiferromagnetic", "kind_of_order_is_decided_in_this_method": true, "net_moment_μB_per_formula_unit": 0.0, "site_moments_μB": {"Fe": [3.03, -3.03], "Se": [0.07, -0.07]}, "list_of_orders": [{"order": "the ground state's order (spins opposed in all of the Fe–Fe pairs at 3.18 Å, none at 3.90 Å and all at 5.89 Å)", "energy_meV_per_magnetic_atom": -114}, {"order": "spins opposed in all of the Fe–Fe pairs at 3.18 Å, none at 3.90 Å and none at 5.89 Å", "energy_meV_per_magnetic_atom": -112}, {"order": "spins opposed in all of the Fe–Fe pairs at 3.18 Å, all at 3.90 Å and half at 5.89 Å", "energy_meV_per_magnetic_atom": -97}, {"order": "spins opposed in half of the Fe–Fe pairs at 3.18 Å, none at 3.90 Å and all at 5.89 Å", "energy_meV_per_magnetic_atom": -58}, {"order": "parallel spins", "energy_meV_per_magnetic_atom": 0}]}, "structure": {"cell": {"a": 5.897, "b": 3.91, "c": 13.034}, "sites": [["Ca", "4c", 0.2467, 0.25, 0.0818], ["Fe", "4c", 0.1137, 0.25, 0.7928], ["O", "4c", 0.2995, 0.25, 0.6751], ["Se", "4c", 0.2432, 0.25, 0.4029]], "relaxed_in": "r²SCAN", "starting_structure": "a calculated one from the Materials Project"}, "ground_state": {"method": "r²SCAN", "program": "dft", "energy_above_hull_meV_per_atom": 45}, "notes_on_the_results": {"notes": ["By their coarse meshes of k-points, the list's energies can be several meV off.", "Spins are opposed in all of the Fe–Fe pairs at 3.15 Å and in none at 3.91 Å. The spins form alternating (001) layers, 1.1 to 5.4 Å apart.", "This is the lowest state found from 11 collinear starts. The list's distances and energies, per Fe, are from rougher runs with fewer k-points, on the structure relaxed from parallel spins. With the two compared states relaxed and with the full k-points, this state lies 123 meV per Fe below parallel spins. The list leaves out further states, from −58 up.", "Without a U, the gap in r²SCAN of a compound with moments on an open d shell can be several times too narrow."]}}